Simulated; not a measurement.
{"formula": "BaGe4O9", "space_group": "P321", "property": "vacancy", "of": {"defect": "O vacancy", "site": ["O", "3f", 0.5179, 0, 0.5], "charge": 0}, "method": {"name": "r²SCAN supercell, relaxed in a fixed cell", "program": "dft", "known_error": "In 25 pure metals the vacancy's energy was 0.3 eV from the measured one on average and up to 1.1 eV off, and O's in twelve oxides 0.8 eV and up to 1.9; no alloy or metallic compound was checked, and of magnetic compounds only two oxides, whose O vacancies were 0.3 and 0.9 eV too high."}, "notes": ["It is in a supercell of 126 atoms that repeats every 11.6 Å.", "In the compound the chemical potential of O is at most its element's, and wherever it is lower, the vacancy costs less by as much.", "Only the neutral defect was calculated, though in a crystal with a gap a charged one may cost less.", "An element's sites are numbered in the order in which the structure lists them.", "The remaining notes are on the crystal's structure and ground state.", "The gap in r²SCAN is typically 20 to 30% too narrow, by our tests."], "structure": {"cell": {"a": 11.649, "c": 4.755}, "sites": [["Ba", "3e", 0.332, 0, 0], ["Ge", "1a", 0, 0, 0], ["Ge", "2d", "1/3", "2/3", 0.1011], ["Ge", "3f", 0.821, 0, 0.5], ["Ge", "6g", 0.1498, 0.6625, 0.5916], ["O", "3f", 0.5179, 0, 0.5], ["O", "6g", 0.0636, 0.1518, 0.2352], ["O", "6g", 0.1115, 0.7868, 0.6916], ["O", "6g", 0.182, 0.5885, 0.8752], ["O", "6g", 0.2502, 0.5137, 0.3256]], "relaxed_in": "r²SCAN", "starting_structure": "a calculated one from the Materials Project"}, "values": {"formation_energy_with_its_atom_put_in_its_element_eV": 3.58, "the_same_with_no_atom_moved_eV": 4.61, "element_as": "O₂ molecules", "change_of_net_moment_muB": 0.0}, "ground_state": {"method": "r²SCAN", "program": "dft", "energy_above_hull_meV_per_atom": 0, "magnetic_order": "none"}, "notes_on_the_results": {"notes": ["Of the sites that DFT relaxed, the cheapest is O1.", "Relaxing moves the nearest atoms: 2 Ge by 0.24 Å inwards on average. The only distance that shortens by 0.4 Å or more, to under 3.6 Å, is Ge–Ge, from 3.15 to 2.56 Å.", "The crystal's gap in r²SCAN is 4.04 eV, and the vacancy leaves 2.0 electrons in it, about 0.4 eV above the valence band.", "A learned potential (PET-OMat) gave DFT its first guesses, and found no other low minimum by pushing the atoms around this vacancy. Also relaxed: O5 from its first guess, 0.14 eV higher (its largest move is Ge's 0.36 Å and its highest filled level lies about 1.2 eV above the valence band); O4, 0.24 eV higher (its largest move is Ge's 0.34 Å and its highest filled level lies about 1.2 eV above the valence band); O3, 0.32 eV higher (its largest move is Ge's 0.30 Å, its shortest new contact is Ge–Ge at 2.61 Å and its highest filled level lies about 0.4 eV above the valence band); O2, 0.43 eV higher; O5 from a pushed guess, 0.93 eV higher."]}, "run_times": {"this_property": ["The learned potential PET-OMat, relaxations of a supercell with a vacancy (125 atoms, 5 defect positions): 5.0 min on 16 vCPUs (Intel Xeon).", "r²SCAN relaxation in a fixed cell, 13 runs (9 k-points): from 88 s (126 atoms, 5 steps) to 4.1 min (125 atoms, 16 steps) on 16 vCPUs, summing to 33 min.", "r²SCAN single point, 33 runs: from 17 s (42 atoms, 54 k-points) to 2.6 min (125 atoms, 9 k-points, spin-polarised) on 16 vCPUs (AMD EPYC), summing to 62 min.", "Together these used 27 vCPU-hours.", "Its runs, timed or not, include those on the perfect crystal, but not any shared ones behind its element's energy."]}}